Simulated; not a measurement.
{"material": "amorphous SiO₂/largely crystalline HfO₂ with an oxide layer of 50% Ce and 50% Ga", "family": "dipole layers between amorphous silica and largely crystalline hafnia", "design": {"dopant": "Ce", "codopant": "Ga", "share": 50}, "added_cations_1e14_per_cm2": {"Ce": 3.63, "Ga": 3.63}, "method": "Learned potentials made this structure. NEP89 quenched the two films, and PET-MAD relaxed them, and then, with every mass set to 25 u, melted the middle of the stack at 5000 K, held it at 3200 K for 4.5 ps, cooled it to 1400 K in 9 ps and then to 100 K, and relaxed it. r²SCAN at 500 eV (PAW, Γ point, dipole correction) then relaxed it for up to 12 steps, towards 0.12 eV/Å. Atoms tagged 0 stayed where the potentials put them, and those tagged 2 moved as one body. The undoped stacks' and crystalline oxides' values were calculated beforehand in the DFT code, with the same PAW files. A threshold shift is the vacuum step of a blank, which is the same stack with a layer of HfO₂, less this stack's.", "check_against_measurements": "This method missed its check: for six elements, differences between mean shifts were 0.32 V off, where 0.25 was allowed and predicting no change gives 0.44. That supports a large change's direction, and not its size. The other quantities are unchecked. No measured shift was compared for Ce. No measured shift was compared for Ga.", "limits": "There is no silicon channel, gate metal or fixed charge, and the layer was put at the interface by hand. The potentials have no explicit long-range electrostatics. PET-MAD's energies favour large dipoles more than r²SCAN's do, so it probably exaggerates differences between layers. The slab's free faces can set its gap. The melt's height is fixed by an assumed volume for each oxide, which the added thickness mostly repeats.", "note": "This is one small glass. Its step scatters from glass to glass by 0.6 to 1.2 V, depending on the layer, so only the mean of many is a prediction. A state's shares are as the DFT code divides it among the atoms, and another division would give other shares.", "zero_of_the_shifts": "The blank only adds HfO₂ to HfO₂, which should shift nothing, yet its vacuum step lies 0.26 ± 0.05 V from that of the stack with no layer, for an unknown cause. So the zero of these shifts is unsure by about that much, and those from the blank were mostly more negative than the measured ones. This layer's mean shift is negative from the blank and positive from the stack with no layer, so the calculation doesn't show which way it moves a threshold.", "threshold_shift_of_all_cells_V": {"mean": -0.253, "standard_error": 0.059, "cells": 126, "mean_from_the_stack_with_no_layer": 0.024}, "r2SCAN": {"vacuum_step_hafnia_less_silica_eV": -1.258, "slab_gap_eV": 1.19, "highest_filled_state_shares": {"O": 0.95, "Si": 0.0, "Hf": 0.04, "Ce": 0.0, "Ga": 0.0}, "lowest_empty_state_shares": {"O": 0.04, "Si": 0.0, "Hf": 0.0, "Ce": 0.96, "Ga": 0.0}, "threshold_shift_V": -0.6, "largest_force_left_eV_per_angstrom": 0.075, "dopants": {"Ce": {"effective_coordination_number": 3.93, "oxygen_bond_angstrom": 2.184, "share_of_its_oxygens_on_Si": 0.55, "share_of_its_oxygens_on_Hf": 0.4}, "Ga": {"effective_coordination_number": 4.28, "oxygen_bond_angstrom": 1.895, "share_of_its_oxygens_on_Si": 0.2, "share_of_its_oxygens_on_Hf": 0.73}}, "Si_O_Si_bridges": 42, "oxygens_on_one_Si": 13, "O_O_bonds": 0}, "structure_from_the_learned_potentials": {"cell_angstrom": [10.5, 10.5, 29.0], "elements": "O O Si O Si O O O O O Si Si O O O O O O O Si O O Si O O O O O Si O O O O Si O Si O Si O O Si O O O Si O O O Si O Si Si Si Si Si O O O O O O O O O Si Si Si Si O Si O Si Hf O O O Hf Hf O O O O O O Hf Hf O O O O O O O O O O O O O O O Hf Hf O O Hf Hf O O Hf Hf O O O Hf O O Hf Hf Hf O Hf O O O O O Hf O O Hf Hf O Hf O O O O Hf Hf O O Hf Hf O O O O Ce O O Ga Ce O O O O O Ga Ce O Ce Ga O Ga O", "tags": "0001001101111000001110110011010100000101011001001011111111001111100000001122122121212221211112212222221121111222212211221121211222112111121211121111111111111111111111", "positions_angstrom": [[3.497, 2.172, 6.23], [4.709, 10.22, 8.557], [0.591, 2.062, 8.592], [7.56, 2.639, 9.25], [2.102, 1.363, 6.24], [1.678, 7.81, 5.132], [0.775, 2.001, 10.161], [1.724, 1.967, 12.444], [9.574, 1.588, 8.248], [8.597, 0.472, 10.451], [6.999, 4.047, 9.768], [9.486, 5.332, 11.452], [5.9, 3.677, 10.954], [1.025, 2.388, 5.575], [9.637, 4.157, 6.323], [4.038, 8.484, 5.784], [7.383, 0.137, 8.199], [5.687, 0.768, 6.39], [5.293, 8.25, 10.288], [6.547, 3.525, 14.995], [10.223, 6.294, 10.293], [10.448, 8.305, 8.865], [4.618, 1.034, 9.573], [8.174, 4.838, 10.609], [1.365, 6.654, 7.513], [8.922, 6.267, 7.944], [7.952, 7.672, 10.007], [2.416, 7.912, 9.786], [2.509, 8.99, 5.89], [7.177, 9.251, 11.904], [2.26, 10.498, 5.365], [3.166, 1.066, 10.256], [4.19, 7.248, 8.161], [8.236, 1.189, 9.067], [9.948, 6.637, 5.598], [6.011, 10.142, 7.532], [7.526, 5.428, 5.903], [4.041, 7.352, 9.763], [5.747, 3.474, 6.305], [4.472, 2.15, 12.816], [4.978, 2.168, 6.845], [10.389, 4.048, 11.829], [10.276, 7.904, 16.687], [4.911, 2.234, 8.488], [9.001, 5.64, 6.452], [6.294, 6.691, 12.083], [5.216, 6.1, 6.265], [1.629, 1.094, 7.789], [1.122, 3.521, 12.763], [0.963, 3.523, 7.952], [6.892, 6.652, 15.728], [9.278, 7.153, 9.234], [5.941, 2.318, 12.076], [1.784, 1.11, 11.051], [6.687, 7.915, 11.117], [3.944, 5.993, 10.588], [6.421, 3.542, 13.364], [10.287, 2.234, 16.557], [6.573, 4.87, 8.358], [2.074, 9.091, 7.443], [7.241, 1.406, 12.571], [5.676, 1.17, 10.764], [9.358, 10.485, 12.846], [7.597, 2.642, 15.894], [8.021, 0.138, 11.933], [6.244, 4.941, 6.751], [4.938, 7.596, 6.793], [1.471, 7.997, 8.438], [6.199, 8.6, 7.065], [1.042, 6.544, 5.914], [1.518, 5.007, 5.63], [0.704, 3.779, 6.35], [8.601, 1.608, 17.328], [4.628, 6.117, 17.723], [6.451, 6.511, 22.052], [9.951, 3.988, 21.863], [6.476, 9.872, 19.513], [8.201, 5.395, 22.345], [8.197, 9.274, 23.798], [3.615, 10.221, 17.916], [6.451, 3.986, 21.861], [6.077, 4.081, 18.528], [2.951, 6.51, 22.054], [7.94, 5.292, 20.139], [4.7, 5.396, 22.344], [1.199, 0.148, 22.33], [8.204, 6.836, 23.865], [6.637, 1.499, 18.743], [9.95, 1.267, 22.044], [10.409, 4.95, 17.676], [7.357, 6.762, 17.295], [4.672, 0.048, 20.265], [4.743, 5.622, 20.243], [4.698, 9.275, 23.802], [4.701, 6.835, 23.868], [10.178, 7.108, 19.28], [6.448, 9.239, 21.849], [4.699, 4.022, 23.814], [9.951, 6.513, 22.043], [4.698, 1.58, 23.859], [9.951, 9.242, 21.847], [6.451, 7.985, 23.435], [7.101, 3.213, 19.846], [2.051, 0.13, 14.498], [2.951, 9.236, 21.848], [9.782, 9.095, 19.789], [9.911, 4.977, 19.54], [8.896, 3.04, 18.986], [5.158, 8.214, 19.314], [1.199, 5.396, 22.343], [9.951, 7.983, 23.43], [1.201, 4.022, 23.815], [1.2, 1.579, 23.861], [5.085, 3.025, 15.558], [2.951, 7.985, 23.435], [2.95, 1.262, 22.043], [6.812, 5.123, 15.289], [4.74, 9.338, 16.523], [9.95, 2.729, 23.442], [6.45, 2.728, 23.441], [1.307, 5.15, 20.165], [3.468, 1.696, 14.467], [8.199, 4.021, 23.817], [4.07, 5.619, 14.497], [2.949, 3.986, 21.859], [2.588, 2.788, 15.893], [6.556, 9.679, 17.383], [4.699, 0.146, 22.329], [1.196, 6.834, 23.865], [6.45, 1.263, 22.046], [8.469, 8.739, 16.99], [3.104, 9.241, 19.617], [8.2, 1.58, 23.863], [3.116, 5.454, 19.116], [1.197, 9.912, 20.032], [2.395, 4.463, 12.701], [2.385, 7.464, 18.866], [1.199, 9.274, 23.801], [0.886, 3.996, 16.074], [8.2, 0.149, 22.329], [8.246, 10.491, 20.336], [3.073, 8.158, 15.892], [6.227, 6.511, 19.032], [2.95, 2.728, 23.439], [7.814, 8.246, 19.205], [1.257, 10.121, 11.321], [2.203, 5.599, 17.006], [8.14, 7.525, 15.081], [10.315, 0.766, 14.548], [9.367, 10.209, 18.14], [5.568, 7.584, 15.612], [3.742, 6.382, 16.101], [0.855, 8.136, 11.8], [9.496, 6.45, 12.641], [0.459, 3.051, 14.192], [0.323, 8.471, 14.061], [4.632, 0.403, 15.403], [2.59, 7.924, 12.827], [2.14, 8.756, 14.455], [4.524, 5.324, 12.56], [0.271, 5.523, 15.026], [4.555, 2.395, 17.612], [0.84, 6.852, 17.726], [8.752, 0.016, 15.813], [9.827, 6.94, 14.514], [3.28, 3.474, 18.657]]}, "structure_after_r2SCAN": {"cell_angstrom": [10.5, 10.5, 29.0], "elements": "O O Si O Si O O O O O Si Si O O O O O O O Si O O Si O O O O O Si O O O O Si O Si O Si O O Si O O O Si O O O Si O Si Si Si Si Si O O O O O O O O O Si Si Si Si O Si O Si Hf O O O Hf Hf O O O O O O Hf Hf O O O O O O O O O O O O O O O Hf Hf O O Hf Hf O O Hf Hf O O O Hf O O Hf Hf Hf O Hf O O O O O Hf O O Hf Hf O Hf O O O O Hf Hf O O Hf Hf O O O O Ce O O Ga Ce O O O O O Ga Ce O Ce Ga O Ga O", "tags": "0001001101111000001110110011010100000101011001001011111111001111100000001122122121212221211112212222221121111222212211221121211222112111121211121111111111111111111111", "positions_angstrom": [[3.497, 2.172, 6.23], [4.709, 10.22, 8.557], [0.591, 2.062, 8.592], [7.583, 2.643, 9.234], [2.102, 1.363, 6.24], [1.678, 7.81, 5.132], [0.79, 1.977, 10.159], [1.752, 1.927, 12.433], [9.574, 1.588, 8.248], [8.596, 0.443, 10.437], [7.031, 4.052, 9.738], [9.516, 5.317, 11.416], [5.942, 3.659, 10.909], [1.025, 2.388, 5.575], [9.637, 4.157, 6.323], [4.038, 8.484, 5.784], [7.383, 0.137, 8.199], [5.687, 0.768, 6.39], [5.288, 8.222, 10.295], [6.664, 3.461, 14.896], [10.248, 6.276, 10.254], [10.448, 8.305, 8.865], [4.634, 1.031, 9.562], [8.198, 4.845, 10.582], [1.365, 6.654, 7.513], [8.922, 6.267, 7.944], [7.969, 7.667, 10.0], [2.416, 7.902, 9.782], [2.509, 8.99, 5.89], [7.165, 9.198, 11.904], [2.26, 10.498, 5.365], [3.197, 1.051, 10.272], [4.19, 7.248, 8.161], [8.236, 1.189, 9.067], [9.948, 6.637, 5.598], [6.011, 10.142, 7.532], [7.526, 5.428, 5.903], [4.037, 7.329, 9.758], [5.747, 3.474, 6.305], [4.514, 2.26, 12.703], [4.978, 2.168, 6.845], [10.402, 4.01, 11.751], [10.354, 7.746, 16.442], [4.911, 2.234, 8.488], [9.001, 5.64, 6.452], [6.33, 6.613, 12.027], [5.216, 6.1, 6.265], [1.629, 1.094, 7.789], [1.121, 3.494, 12.705], [0.963, 3.523, 7.952], [6.988, 6.599, 15.553], [9.287, 7.149, 9.222], [6.018, 2.292, 12.016], [1.8, 1.076, 11.029], [6.689, 7.868, 11.101], [3.938, 5.952, 10.54], [6.562, 3.481, 13.273], [10.405, 2.16, 16.443], [6.573, 4.87, 8.358], [2.074, 9.091, 7.443], [7.253, 1.32, 12.56], [5.721, 1.153, 10.727], [9.388, 10.384, 12.786], [7.692, 2.567, 15.802], [8.032, 0.066, 11.909], [6.244, 4.941, 6.751], [4.938, 7.596, 6.793], [1.471, 7.997, 8.438], [6.199, 8.6, 7.065], [1.042, 6.544, 5.914], [1.518, 5.007, 5.63], [0.704, 3.779, 6.35], [8.734, 1.534, 17.218], [4.772, 6.092, 17.584], [6.619, 6.501, 21.842], [10.119, 3.978, 21.653], [6.621, 9.846, 19.351], [8.369, 5.386, 22.135], [8.365, 9.265, 23.588], [3.786, 10.171, 17.705], [6.619, 3.977, 21.651], [6.16, 3.934, 18.34], [3.119, 6.501, 21.844], [8.066, 5.259, 19.922], [4.868, 5.387, 22.134], [1.367, 0.138, 22.12], [8.372, 6.826, 23.655], [6.8, 1.44, 18.594], [10.118, 1.258, 21.834], [10.497, 4.882, 17.494], [7.448, 6.725, 17.121], [4.819, 0.069, 20.05], [4.924, 5.557, 20.052], [4.866, 9.266, 23.592], [4.869, 6.825, 23.658], [10.325, 7.088, 19.065], [6.616, 9.229, 21.639], [4.867, 4.012, 23.604], [10.119, 6.504, 21.833], [4.867, 1.57, 23.649], [10.119, 9.232, 21.637], [6.62, 7.976, 23.225], [7.237, 3.172, 19.688], [2.146, 0.089, 14.388], [3.119, 9.227, 21.638], [9.96, 9.068, 19.596], [10.045, 4.936, 19.355], [9.024, 2.987, 18.838], [5.291, 8.188, 19.208], [1.368, 5.386, 22.133], [10.119, 7.974, 23.22], [1.369, 4.012, 23.605], [1.368, 1.57, 23.651], [5.185, 2.966, 15.437], [3.119, 7.975, 23.225], [3.118, 1.253, 21.833], [6.941, 5.053, 15.18], [4.873, 9.303, 16.29], [10.119, 2.72, 23.232], [6.618, 2.719, 23.231], [1.441, 5.136, 19.959], [3.554, 1.674, 14.331], [8.367, 4.012, 23.607], [4.162, 5.516, 14.416], [3.117, 3.977, 21.649], [2.658, 2.73, 15.737], [6.669, 9.641, 17.206], [4.867, 0.137, 22.119], [1.364, 6.825, 23.655], [6.618, 1.253, 21.836], [8.542, 8.666, 16.834], [3.263, 9.222, 19.422], [8.368, 1.57, 23.653], [3.261, 5.416, 18.97], [1.359, 9.904, 19.818], [2.392, 4.424, 12.659], [2.539, 7.446, 18.692], [1.367, 9.265, 23.591], [0.988, 3.943, 15.94], [8.368, 0.14, 22.119], [8.424, 10.466, 20.118], [3.174, 8.115, 15.762], [6.367, 6.516, 18.883], [3.118, 2.719, 23.229], [7.956, 8.216, 19.001], [1.274, 10.092, 11.306], [2.33, 5.548, 16.903], [8.227, 7.488, 14.923], [10.42, 0.713, 14.425], [9.548, 10.119, 17.923], [5.669, 7.53, 15.427], [3.864, 6.343, 15.98], [0.88, 8.076, 11.758], [9.588, 6.42, 12.614], [0.406, 3.008, 14.103], [0.441, 8.453, 13.954], [4.759, 0.336, 15.144], [2.678, 7.909, 12.702], [2.268, 8.731, 14.321], [4.58, 5.178, 12.464], [0.489, 5.486, 14.861], [4.73, 2.34, 17.5], [0.988, 6.815, 17.55], [8.866, -0.035, 15.653], [9.98, 6.92, 14.535], [3.414, 3.442, 18.47]]}, "run_times": ["melt and quench of 2 cells with the learned potential PET-MAD, 64 runs (166 atoms): 2,570 to 5,156 s each on 4 vCPUs (AMD EPYC, Intel Xeon).", "r²SCAN relaxation, 128 runs (166 atoms): 388 to 4,850 s each on 16 vCPUs (AMD EPYC, Intel Xeon).", "HSE06 single point, 4 runs (166 atoms): 879 to 1,239 s each on 16 vCPUs (AMD EPYC, Intel Xeon)."]}